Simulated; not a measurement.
{"formula": "Sn2SeS", "space_group": "R-3m", "property": "Mössbauer parameters", "of": {"nucleus": "119Sn"}, "method": {"name": "r²SCAN+rVV10", "program": "dft", "known_error": "These runs use's own PAW data, which differ from the ground state's."}, "notes": ["The parameters are for atoms at rest. Velocities are for the γ ray of 23.87 keV. The splitting has the sign of eQVzz, for the excited level's tabulated quadrupole moment Q of −132 mb (Stone, IAEA, INDC(NDS)-0833, 2021).", "The isomer shift is against CaSnO₃ or SnO₂, from the density at the nucleus by a straight line that is fitted to the measured shifts of 27 sites. How well it ranks similar crystals hasn't been tested.", "Spin–orbit coupling is left out, which can move the gradients at and beside Sn. In our tests it moved some heavy elements' by next to nothing, and Bi's in Bi₂Se₃ by over half.", "The remaining notes are on the crystal's structure and ground state.", "The ground state's two gaps alone don't show whether spin–orbit coupling has inverted the bands."], "caution": "The crystal's structure or ground state is in some doubt; see the notes after the results.", "structure": {"cell": {"a": 4.163, "c": 20.379}, "sites": [["Sn", "6c", 0, 0, 0.2467], ["Se", "3a", 0, 0, 0], ["S", "3b", 0, 0, 0.5]], "relaxed_in": "r²SCAN+rVV10", "starting_structure": "a calculated one from the Alexandria database"}, "values": {"sites": {"Sn": {"isomer_shift_mm_per_s": 3.74, "quadrupole_splitting_mm_per_s": 0.01, "Vzz_1e21_V_per_m2": -0.082, "asymmetry": 0, "Vzz_axis": "along c"}}}, "ground_state": {"method": "r²SCAN+rVV10", "program": "dft", "energy_above_hull_meV_per_atom": 72, "magnetic_order": "none"}, "notes_on_the_results": {"notes": ["By Löwdin's projections in the DFT code, Sn's valence shell holds 1.88 s and 1.70 p electrons, of which the p orbital along the axis of Vzz holds 0.57 electrons, and the two across it 0.57 each on average. These counts move charge from anions to cations, so they compare only between sites with like neighbours, and to about 0.03 electron. In our tests an imbalance of under 0.2 electron followed the gradient poorly. In a few test crystals an s electron was worth about +3.6 mm/s of shift, and a p electron −0.4.", "The remaining notes are on the crystal's structure and ground state.", "Another structure of this formula, one from the Materials Project in space group Pmc2_1, lies 67 meV per atom below the crystal.", "The ground state's bands, in r²SCAN+rVV10, touch or overlap only slightly, and that functional can close a real gap."]}, "run_times": {"this_property": ["r²SCAN+rVV10 single point with electric field gradients (4 atoms, 10,976 k-points): 2.6 min on 4 vCPUs (Intel Xeon).", "r²SCAN+rVV10 single point with electric field gradients on a coarser k-mesh as a check (4 atoms, 4,000 k-points): 62 s on 4 vCPUs (Intel Xeon).", "r²SCAN+rVV10 single point (4 atoms, 392 k-points): 11 s on 4 vCPUs (Intel Xeon).", "Together these used 15 vCPU-minutes."]}}